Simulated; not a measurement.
{"step": "CH3CHNCH3* → CH3CNCH3* + H*", "face": "RhAl(110)", "about": "Part of a network of reactions for the thermal atomic layer deposition of RhAl on itself. The slab was cut from the crystal at rev-vdW-DF2's lattice (a = 2.990 Å), and is 6.4 Å thick, with its lowest 50% of atoms held and Al and Rh outermost. In rev-vdW-DF2 it had the lowest surface energy of 8 endings of 5 low-index faces that aren't polar, each in its smallest cell, at chemical potentials midway between those of the film's equilibria with its two neighbouring solids. In rev-vdW-DF2's tests of this slab with Cl, CO and an adatom, a finer k-mesh than the energies' moved an energy of adsorption by up to 0.04 eV (2.3%), a wider cell (where the site was the same) by 0.009 eV (0.5%), and more held layers by 0.06 eV (3.7%), where the percentages are of those energies' mean size.", "method": "Plane-wave PAW DFT in our DFT code. rev-vdW-DF2 made the structures and vibrations, from starts that learned potentials proposed, and r²SCAN+rVV10, optB88-vdW and RPBE are single points on those structures. optB88-vdW is close kin to rev-vdW-DF2, so their agreement shows little, and RPBE has no dispersion, so it binds large fragments too weakly. A star marks what is adsorbed. Each fragment is alone in its cell on a clean face, where a film that grows is crowded and rough. Energies are electronic, with no zero-point energy unless they say so. The slab is Al32Rh32, with its lowest 32 atoms held, in a cell of 1.01 nm² by 25 Å, with a dipole correction. Its k-mesh is 2×2 shifted for structures and 3×3 for energies, which are extrapolated from a Gaussian smearing of 0.2 eV. Each energy had a search for lower electronic states. rev-vdW-DF2's also tested for a magnet, and the other methods have spin only where it found one. Wavenumbers are with the slab held still, so by the reduced mass the stretch of a bond to one of its atoms is too low, by up to about half where that atom is much the lighter. Reactants and products are each at their lowest found, and apart, from runs that aren't among those timed here. Free molecules and solids were relaxed in rev-vdW-DF2 too, in cells and meshes of their own, and each method has one cutoff for them and the slab. Atoms count as bonded within 1.22 times the sum of their covalent radii plus 0.1 Å, and hollows of different stacking aren't told apart.", "search": "The learned potential PET-MAD began 18 scans and 40 guesses with the bonds half made, and refined the lowest, which it also tried at 24 other places. Another learned potential climbed from 32 copies of the lowest tops. DFT tried 2 of the lowest paths, and a lower one may exist. Moves between sites and conformers are taken to be faster than the step. One calculator jumped between all these structures, which is the likely cause of any warning on its trajectory's energy.", "known_errors": ["Against 15 barriers of small molecules on Ru, Rh, Ir and NiAl, derived from measurements (three are those of functionals that match molecular beams, one of them RPBE), the mean absolute error was 0.41 eV (46% of the mean size) in rev-vdW-DF2, 0.50 (55%) in r²SCAN+rVV10, 0.35 (39%) in optB88-vdW and 0.16 (18%) in RPBE. On average rev-vdW-DF2 put the 7 from the gas 0.56 eV (77%) too low, the 5 splittings on the surface 0.29 eV (31%) too low and the 3 recombinations 0.28 eV (22%) too high. In rev-vdW-DF2, 29 differences between them of over 0.2 eV (0.87 on average) were 58% off, and 86% had the right sign. So rev-vdW-DF2 missed our pass mark (0.2 eV and 25%, with differences under 50% off and 85% right in sign). RPBE met it. Trends between faces are barely tested. No measured case had a halogen, a precursor or a large ligand, or was on Mo or a silicide.", "A random 162 steps were searched again on PET-MAD alone, about three times as hard and from another seed. In rev-vdW-DF2 its top was over 0.1 eV lower (about 14% of a typical barrier) in 24, and that much higher in 11. Only 10 of the lower ones were converged saddles that lead to the products, and those were at most 0.5 eV lower.", "As a test of the program alone, VASP made r²SCAN+rVV10 single points on the same structures for 1099 steps of smaller fragments without spin. Its barriers differed from our DFT code's by a mean 0.004 eV (0.6% of their mean size), and by at most 0.03."], "outcome": "The top is a saddle that was converged on DFT's forces, with a negative curvature along its mode. DFT relaxations from its two sides gave the structures before and after it. Those could stop at 0.05 eV/Å, so either may be a shelf and no true minimum.", "top_above_the_reactants_eV": {"rev-vdW-DF2": 0.18, "r²SCAN+rVV10": 0.08, "optB88-vdW": 0.29, "RPBE": 0.21, "range": "0.21 eV, 111% of their mean size (0.21 eV without RPBE)"}, "top_above_the_free_molecule_eV": {"rev-vdW-DF2": -0.98, "r²SCAN+rVV10": -1.21, "optB88-vdW": -0.87, "RPBE": 0.26, "range": "1.47 eV, 177% of their mean size (0.34 eV without RPBE)", "signs": "differ, but only by RPBE's"}, "reaction_energy_eV": {"rev-vdW-DF2": -0.47, "r²SCAN+rVV10": -0.61, "optB88-vdW": -0.39, "RPBE": -0.48, "range": "0.22 eV, 45% of their mean size (0.22 eV without RPBE)", "signs": "agree"}, "rates": {"about": "By transition-state theory, at kT/h over the highest in free energy of the top and the two sides, with no tunnelling, diffusion or count of equivalent paths. Where two fragments meet, a constant is per site, and is to be multiplied by both coverages. The adsorbate's atoms vibrate harmonically on a rigid slab, with imaginary modes and those under 50 cm⁻¹ raised to that, which understates the entropy of what is loosely bound.", "°C": [200, 300, 400], "forward": {"rev-vdW-DF2_zero_point_change_to_the_top_eV": -0.13, "rev-vdW-DF2_prefactor_over_the_top_at_300_°C_per_s": "1.0e+13", "log10_rate_constant_per_s": {"rev-vdW-DF2": [12.4, 12.6, 12.7], "r²SCAN+rVV10": [13.0, 13.1, 13.1], "optB88-vdW": [11.2, 11.6, 11.9], "RPBE": [12.1, 12.3, 12.5], "range": [1.8, 1.5, 1.2], "range_without_RPBE": [1.8, 1.5, 1.2]}}, "backward": {"rev-vdW-DF2_zero_point_change_to_the_top_eV": 0.02, "rev-vdW-DF2_prefactor_over_the_top_at_300_°C_per_s": "2.1e+12", "log10_rate_constant_per_s": {"rev-vdW-DF2": [5.2, 6.4, 7.3], "r²SCAN+rVV10": [4.2, 5.7, 6.7], "optB88-vdW": [4.9, 6.2, 7.1], "RPBE": [4.7, 6.1, 7.0], "range": [1.0, 0.7, 0.6], "range_without_RPBE": [1.0, 0.7, 0.6]}}, "from_the_gas": {"about": "Of an ideal gas that is trapped at every collision, and then either leaves or takes this step, on 15 sites a nm².", "collisions_per_site_and_s_at_10_Pa": [11000.0, 9700.0, 9000.0], "log10_chance_per_collision": {"rev-vdW-DF2": [0.0, 0.0, 0.0], "r²SCAN+rVV10": [0.0, 0.0, 0.0], "optB88-vdW": [0.0, 0.0, 0.0], "RPBE": [-7.5, -7.0, -6.7], "range": [7.5, 7.0, 6.7], "range_without_RPBE": [0.0, 0.0, 0.0]}}}, "in_rev-vdW-DF2": {"apart": {"CH3CHNCH3*": "C to 1 Rh; N to 1 Al and 1 Rh", "CH3CNCH3*": "C to 1 Rh; N to 1 Al and 1 Rh", "H*": "H to 1 Al and 2 Rh"}, "along_the_path": {"before": {"eV_against_the_top_on_the_structures_mesh": -0.2, "parting_C5–H6_Å": 1.11, "bonded": "C to 1 Rh; N to 1 Al and 1 Rh"}, "top": {"eV_against_the_top_on_the_structures_mesh": 0.0, "parting_C5–H6_Å": 1.5, "bonded": "C to 2 Rh; H to 1 Rh; N to 1 Al and 1 Rh"}, "after": {"eV_against_the_top_on_the_structures_mesh": -0.52, "parting_C5–H6_Å": 2.85, "bonded": "C to 2 Rh; H to 2 Rh; N to 1 Al and 1 Rh"}}, "at_the_top": {"bonds_to_the_slab_Å": {"C5–Rh(s)": [2.12, 2.3], "H6–Rh(s)": [1.65], "N7–Al(s)": [1.97], "N7–Rh(s)": [2.27]}, "own_bonds_Å": {"C1–C5": 1.51, "C5–N7": 1.37, "N7–C8": 1.47}, "bader_charge_e": -0.61, "bader_charges_e": {"C1": 0.02, "C5": 0.24, "N7": -1.28, "C8": 0.3}, "work_function_eV": {"clean": 5.05, "with_it": 4.05}, "d_band_centre_of_the_bonded_atoms_when_clean_eV": -1.61, "largest_move_of_a_slab_atom_Å": 0.2, "wavenumbers_cm-1": "664i 110 118 151 209 240 272 283 301 352 473 626 655 860 980 1019 1058 1081 1141 1293 1346 1390 1412 1421 1433 1443 1804 2914 2915 2988 2989 3010 3022", "structure_Å": "C1 0.00 0.00 2.84; H2 -0.45 0.98 2.66; H3 0.69 0.11 3.70; H4 -0.79 -0.71 3.13; C5 0.76 -0.48 1.63; H6 1.89 0.50 1.54; N7 1.31 -1.74 1.64; C8 1.18 -2.62 2.81; H9 1.75 -2.19 3.65; H10 0.13 -2.76 3.11; H11 1.61 -3.59 2.55; Rh(s) -0.20 -1.70 -0.06; Rh(s) 1.42 0.66 -0.03; Al(s) 2.50 -1.96 0.08"}}, "notes": ["No barrier was sought between the gas and its adsorbed state."], "run_times": ["a search for a fragment's poses with the learned potential PET-MAD (75 atoms): 283 s on 16 vCPUs (AMD EPYC).", "a search for a step's saddles with the learned potential PET-MAD (75 atoms): 241 s on 16 vCPUs (AMD EPYC).", "rev-vdW-DF2 search for a saddle and its ends in our DFT code, with the learned potential PET-MAD choosing the steps (75 atoms): 278 s on 16 vCPUs (AMD EPYC).", "rev-vdW-DF2 relaxation of a slab in our DFT code (64 atoms): 21 s on 16 vCPUs (AMD EPYC).", "rev-vdW-DF2 single point on a slab in our DFT code, with a search for lower electronic states, 3 runs (64 to 75 atoms): 12 to 311 s each on 16 vCPUs (AMD EPYC).", "r²SCAN+rVV10 single point on a slab in our DFT code, with a search for lower electronic states, 2 runs (64 to 75 atoms): 72 to 277 s each on 16 vCPUs (AMD EPYC, Intel Xeon).", "optB88-vdW single point on a slab in our DFT code, with a search for lower electronic states, 2 runs (64 to 75 atoms): 21 to 42 s each on 16 vCPUs (AMD EPYC).", "RPBE single point on a slab in our DFT code, with a search for lower electronic states, 2 runs (64 to 75 atoms): 18 to 25 s each on 16 vCPUs (AMD EPYC).", "searches for saddles and their ends with a learned potential, and not DFT (75 atoms): 5 s on one shared H100.", "rev-vdW-DF2 force constants of an adsorbate by finite differences in our DFT code, 2 runs (75 atoms): 414 to 854 s each on 16 vCPUs (AMD EPYC, Intel Xeon)."]}